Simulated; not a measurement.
{"formula": "Sn3Se3S", "space_group": "P2_1/m", "property": "Mössbauer parameters", "of": {"nucleus": "119Sn"}, "method": {"name": "r²SCAN+rVV10", "program": "dft", "known_error": "In our tests its isomer shifts missed 27 measured ones by 0.12 mm/s on average, and its splittings were typically a quarter off, and too large for tin(II)."}, "notes": ["The parameters are for atoms at rest. Velocities are for the γ ray of 23.87 keV. The splitting has the sign of eQVzz, for the excited level's tabulated quadrupole moment Q of −132 mb (Stone, IAEA, INDC(NDS)-0833, 2021). A site's number counts its element's sites in the structure's order.", "The isomer shift is against CaSnO₃ or SnO₂, from the density at the nucleus by a straight line that is fitted to the measured shifts of 27 sites. How well it ranks similar crystals hasn't been tested.", "Spin–orbit coupling is left out, which can move the gradients at and beside Sn. In our tests it moved some heavy elements' by next to nothing, and Bi's in Bi₂Se₃ by over half.", "Where the asymmetry is near 1, the signs and Vzz's axis say little."], "caution": "The crystal's structure or ground state is in some doubt; see the notes after the results.", "structure": {"cell": {"a": 8.949, "b": 3.948, "c": 10.568, "beta": 100.88}, "sites": [["Sn", "2e", 0.0535, 0.25, 0.2684], ["Sn", "2e", 0.6278, 0.25, 0.4466], ["Sn", "2e", 0.6583, 0.25, 0.9295], ["Se", "2e", 0.1454, 0.25, 0.9958], ["Se", "2e", 0.1686, 0.25, 0.5565], ["Se", "2e", 0.5543, 0.25, 0.1566], ["S", "2e", 0.7424, 0.25, 0.7088]], "relaxed_in": "r²SCAN+rVV10", "starting_structure": "a calculated one from the Alexandria database"}, "values": {"sites": {"Sn1": {"isomer_shift_mm_per_s": 3.59, "quadrupole_splitting_mm_per_s": 0.79, "Vzz_1e21_V_per_m2": -9.26, "asymmetry": 0.45, "Vzz_axis": "at 48° to its shortest bond (to S)"}, "Sn2": {"isomer_shift_mm_per_s": 3.0, "quadrupole_splitting_mm_per_s": -1.62, "Vzz_1e21_V_per_m2": 17.7, "asymmetry": 0.81, "Vzz_axis": "towards a neighbouring Se"}, "Sn3": {"isomer_shift_mm_per_s": 1.52, "quadrupole_splitting_mm_per_s": -0.36, "Vzz_1e21_V_per_m2": 3.93, "asymmetry": 0.76, "Vzz_axis": "along c"}}, "mean_isomer_shift_mm_per_s": 2.7}, "ground_state": {"method": "r²SCAN+rVV10", "program": "dft", "energy_above_hull_meV_per_atom": 34, "magnetic_order": "none"}, "notes_on_the_results": {"notes": ["By Löwdin's projections, Sn1's valence shell holds 1.88 s and 1.68 p electrons, of which the p orbital along the axis of Vzz holds 0.63 electrons, and the two across it 0.52 each on average; Sn2's valence shell holds 1.70 s and 1.95 p electrons, of which the p orbital along the axis of Vzz holds 0.56 electrons, and the two across it 0.69 each on average; Sn3's valence shell holds 1.29 s and 2.05 p electrons, of which the p orbital along the axis of Vzz holds 0.66 electrons, and the two across it 0.69 each on average. These counts move charge from anions to cations, so they compare only between sites with like neighbours, and to about 0.03 electron. In our tests an imbalance of under 0.2 electron followed the gradient poorly. In a few test crystals an s electron was worth about +3.6 mm/s of shift, and a p electron −0.4.", "The remaining notes are on the crystal's structure and ground state.", "The ground state's bands, in r²SCAN+rVV10, touch or overlap only slightly, and that functional can close a real gap."]}, "run_times": {"this_property": ["r²SCAN+rVV10 single point with electric field gradients, 2 runs (14 atoms): 20 s (240 k-points) and 32 s (480 k-points) on 16 vCPUs (AMD EPYC).", "r²SCAN+rVV10 single point (14 atoms, 240 k-points): 31 s on 16 vCPUs (AMD EPYC).", "Together these used 22 vCPU-minutes."]}}